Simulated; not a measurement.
{"formula": "La6RhSe3S2", "space_group": "C2/m", "property": "orbital make-up of the electronic states", "method": {"name": "r²SCAN+rVV10, with Löwdin's projections of the states", "program": "our DFT code", "known_error": "In our tests on 61 crystals, our DFT code and VASP agreed within 0.05 eV on a centre and 1 point on a share nine times in ten, but another choice of orbitals often changes a share by 10 to 60% of itself, and typically moves a centre by 0.1 eV, or by 0.3 for an early metal's d and 0.7 for a metal's p."}, "notes": ["Our DFT code projects the states on free atoms' orbitals, made orthogonal by Löwdin's method, and our own script averages over energy, so counts and shares are approximate.", "A shell's centre is the mean energy of the middle 80% of its filled states, over all its element's atoms, and its marks are the means around their 10% and 90% points. Its count includes its share of the bonds, so a formally empty shell has one too.", "Energies are from the Fermi level, and states are counted down to −12 eV, or −17 for La 5d, Se 4p and S 3p. A shell may have gaps between its marks, so its centre is a mean and needn't be a level. Weight in a distant band can pull a mark far out, and the centre too.", "Densities of states are of both spins, and are converged to about 5%, except beside narrow peaks and in dips. Those at the Fermi level are averaged over about 0.1 eV, so beside a steep edge they take in its tail.", "The rest of the states lies in shells that aren't named, such as most elements' outer s, or in no orbital, as between the atoms. Most metals' empty p shells aren't projected on, so their neighbours' counts and shares take in part of that weight.", "The d shell of La is wide enough to take in part of the neighbours' states, so its weight in the filled states and at the Fermi level can be too high.", "The f shell of La is empty in the free atom, so its count is mixed in from other states, and its weight in the filled states and at the Fermi level depends much on the projection.", "These states are calculated without spin–orbit coupling, which would split Se 4p."], "structure": {"cell": {"a": 18.641, "b": 4.192, "c": 8.541, "beta": 103.76}, "sites": [["La", "4i", 0.1643, 0, 0.0904], ["La", "4i", 0.1695, 0, 0.575], ["La", "4i", 0.4977, 0, 0.7672], ["Rh", "2a", 0, 0, 0], ["Se", "2c", 0, 0, 0.5], ["Se", "4i", 0.3321, 0, 0.1683], ["S", "4i", 0.3326, 0, 0.666]], "relaxed_in": "r²SCAN+rVV10", "starting_structure": "a calculated one from the Alexandria database"}, "values": {"filled_shells": {"La 5d": {"electrons_per_atom": 2.1, "centre_eV": -3.03, "lower_mark_eV": null, "upper_mark_eV": -0.3}, "La 4f": {"electrons_per_atom": 0.2, "centre_eV": -2.49, "lower_mark_eV": -4.6, "upper_mark_eV": -0.2}, "Rh 4d": {"electrons_per_atom": 8.3, "centre_eV": -2.56, "lower_mark_eV": -3.1, "upper_mark_eV": -2.2}, "Se 4p": {"electrons_per_atom": 4.5, "centre_eV": -4.2, "lower_mark_eV": -5.1, "upper_mark_eV": -3.4}, "S 3p": {"electrons_per_atom": 4.5, "centre_eV": -4.61, "lower_mark_eV": -5.3, "upper_mark_eV": -3.8}}, "states_at_the_fermi_level_per_eV_per_atom": 0.55, "mean_states_per_eV_per_atom_in_ranges_from_the_fermi_level": {"−1.5 to 0 eV": 0.28, "−0.3 to 0 eV": 0.52, "0 to 0.3 eV": 0.59, "0 to 1.5 eV": 0.9}, "shares_at_the_fermi_level_percent": {"La 5d": 72, "La 4f": 11, "Se 4p": 3, "Rh 4d": 2, "S 3p": 1, "the rest": 11}, "states_at_the_fermi_level_per_eV_per_atom_of_its_element": {"La 5d": 0.79, "La 4f": 0.12, "Rh 4d": 0.13, "Se 4p": 0.071, "S 3p": 0.049}}, "ground_state": {"method": "r²SCAN+rVV10", "program": "our DFT code", "energy_above_hull_meV_per_atom": 24, "magnetic_order": "none"}, "notes_on_the_results": {"notes": ["Part of La 5d lies far down, among the s bands, which pull its lower mark down to −8.2 eV, so that isn't given as a value.", "Within 1.5 eV of the Fermi level the density of states, per eV and atom and averaged over about 0.1 eV, is highest (2.33) at the upper end of that range. Within 1.5 eV of the Fermi level it is lowest (0.019) at −1.35 eV."]}, "run_times": {"this_property": ["Our DFT code, r²SCAN+rVV10 single point with density of states (12 atoms, 405 k-points, 2,048-point k-mesh for the density of states): 1.9 min on 16 vCPUs (AMD EPYC)."]}}